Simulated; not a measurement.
{"formula": "Ba3Ca2Mg2Au4", "space_group": "P-3m1", "property": "plasma frequency and Fermi velocity", "method": {"name": "r²SCAN", "program": "The DFT code and BoltzTraP2 26.3.1", "known_error": "In our tests on 28 metals, its plasma frequencies missed the measured ones by 13% in the median and were mostly too high, most of all in the magnets Fe and FeSn, at 1.7 and 2.6 times the measured."}, "notes": ["BoltzTraP2 interpolated the bands from 558 irreducible k-points. The sums over the Fermi surface are at 300 K, without spin–orbit coupling. The plasma frequency is Drude's, unscreened. All electrons are taken to have one mean free path λ, which isn't calculated. Correlations that make electrons heavier are left out."], "structure": {"cell": {"a": 4.832, "c": 17.573}, "sites": [["Ba", "1a", 0, 0, 0], ["Ba", "2c", 0, 0, 0.2672], ["Ca", "2d", "1/3", "2/3", 0.4377], ["Mg", "2d", "1/3", "2/3", 0.8644], ["Au", "2d", "1/3", "2/3", 0.1337], ["Au", "2d", "1/3", "2/3", 0.618]], "relaxed_in": "r²SCAN", "starting_structure": "a calculated one from the Alexandria database"}, "values": {"plasma_frequency_eV": 2.97, "rms_fermi_velocity_1e5_m_per_s": 4.53, "resistivity_times_mean_free_path_1e-16_ohm_m2": 28.0, "lowest_plasma_frequency_eV": 2.46, "highest_plasma_frequency_eV": 3.2, "resistivity_times_mean_free_path_along_best_axis_1e-16_ohm_m2": 25.2, "resistivity_times_mean_free_path_along_worst_axis_1e-16_ohm_m2": 36.4}, "ground_state": {"method": "r²SCAN", "program": "dft", "energy_above_hull_meV_per_atom": 91, "magnetic_order": "none"}, "notes_on_the_results": {"notes": ["The plasma frequency is 3.20 eV in the ab plane and 2.46 along c, with a root mean square of 2.97. On their own k-mesh, these sums have 0.53 states per eV and atom at the Fermi level.", "The resistivity times λ is 25.2 × 10⁻¹⁶ Ω m² in the ab plane and 36.4 along c, with a harmonic mean of 28.0."]}, "run_times": {"this_property": ["r²SCAN single point with band energies (11 atoms, 192 k-points, bands at 27 k-points): 14 s on 4 vCPUs (AMD EPYC).", "r²SCAN single point with band energies, 6 runs (11 atoms, 192 k-points): from 15 s (bands at 88 k-points) to 34 s (bands at 182 k-points) on 16 vCPUs, summing to 2.5 min.", "BoltzTraP2, band interpolation and Boltzmann transport, 4 runs (11 atoms): from 3 s (7 bands, 27 irreducible k-points) to 5 s (8 bands, 558 irreducible k-points) on 4 vCPUs (AMD EPYC), summing to 15 s.", "Together these used 41 vCPU-minutes."]}}